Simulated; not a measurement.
{"formula": "K2Cu2PdCl6", "space_group": "C2/m", "property": "orbital make-up of the electronic states", "method": {"name": "r²SCAN+rVV10, with Löwdin's projections of the states", "program": "our DFT code", "known_error": "In our tests on 61 crystals, our DFT code and VASP agreed within 0.05 eV on a centre and 1 point on a share nine times in ten, but another choice of orbitals often changes a share by 10 to 60% of itself, and typically moves a centre by 0.1 eV, or by 0.3 for an early metal's d and 0.7 for a metal's p."}, "notes": ["Our DFT code projects the states on free atoms' orbitals, made orthogonal by Löwdin's method, and our own script averages over energy, so counts and shares are approximate.", "A shell's centre is the mean energy of the middle 80% of its filled states, over all its element's atoms, and its marks are the means around their 10% and 90% points. Its count includes its share of the bonds, so a formally empty shell has one too.", "Energies are from the valence-band top, and states are counted down to −12 eV, or −17 for K 3p and Cl 3p. A shell may have gaps between its marks, so its centre is a mean and needn't be a level. Weight in a distant band can pull a mark far out, and the centre too.", "The shares of the highest filled and the lowest empty state are means over any states that are degenerate with them. Those within 0.3 eV can differ, since a flatter band nearby can outweigh that state.", "The rest of the states lies in shells that aren't named, such as most elements' outer s, or in no orbital, as between the atoms. Most metals' empty p shells aren't projected on, so their neighbours' counts and shares take in part of that weight.", "The remaining notes are on the crystal's structure and ground state.", "r²SCAN binds monovalent Cu in halides too weakly against divalent Cu and the metal, by 0.3 to 0.5 eV for each Cu atom in our tests against measurement. So it makes the real CuCl, CuBr and CuI unstable, and halides with less Cu too stable.", "r²SCAN+rVV10 puts Cu's and Ag's filled d levels too high, so such a compound's gap is typically 1 to 2 eV too narrow, and can close."], "structure": {"cell": {"a": 13.45, "b": 6.787, "c": 5.772, "beta": 100.42}, "sites": [["K", "4i", 0.2113, 0, 0.7031], ["Cu", "4i", 0.4736, 0, 0.2649], ["Pd", "2a", 0, 0, 0], ["Cl", "4i", 0.3086, 0, 0.2306], ["Cl", "8j", 0.0746, 0.2385, 0.2634]], "relaxed_in": "r²SCAN+rVV10", "starting_structure": "a calculated one from the Alexandria database"}, "values": {"filled_shells": {"K 3p": {"electrons_per_atom": 6.0, "centre_eV": -13.29, "lower_mark_eV": -13.4, "upper_mark_eV": -13.2}, "Cu 3d": {"electrons_per_atom": 9.7, "centre_eV": -1.0, "lower_mark_eV": -3.2, "upper_mark_eV": -0.2}, "Pd 4d": {"electrons_per_atom": 8.9, "centre_eV": -2.62, "lower_mark_eV": -5.6, "upper_mark_eV": -1.4}, "Cl 3p": {"electrons_per_atom": 5.6, "centre_eV": -3.69, "lower_mark_eV": -5.6, "upper_mark_eV": -1.4}}, "shares_within_0.3_eV_of_the_valence_band_top_percent": {"Cu 3d": 69, "Cl 3p": 25, "Pd 4d": 3, "the rest": 3}, "shares_within_0.3_eV_of_the_conduction_band_bottom_percent": {"Cl 3p": 42, "Pd 4d": 40, "Cu 3d": 10, "the rest": 8}, "shares_of_the_highest_filled_state_percent": {"Cu 3d": 69, "Cl 3p": 30, "the rest": 2}, "shares_of_the_lowest_empty_state_percent": {"Pd 4d": 41, "Cl 3p": 40, "Cu 3d": 10, "the rest": 9}}, "ground_state": {"method": "r²SCAN+rVV10", "program": "our DFT code", "energy_above_hull_meV_per_atom": 33, "magnetic_order": "none"}, "notes_on_the_results": {"notes": ["The highest energy at which K 3p holds most of the states is −13.18 eV, and the next band begins 6.55 eV above that."]}, "run_times": {"this_property": ["Our DFT code, r²SCAN+rVV10 single point with density of states (11 atoms, 5×5×5 k-mesh, 810-point k-mesh for the density of states): 31 s on 16 vCPUs (Intel Xeon)."]}}